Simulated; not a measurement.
{"formula": "WAl2", "space_group": "P6_422", "property": "electric field gradients and quadrupole couplings", "method": {"name": "r²SCAN", "program": "dft", "known_error": "In our tests on 74 crystals, 83 quadrupole couplings of various elements lay typically 10% from the measured ones, and within 25% four times in five, though small ones can be far off."}, "notes": ["The gradients are for atoms at rest. Vzz is the tensor's principal value of largest size. A coupling is the size of eQVzz/h, for the isotope's tabulated quadrupole moment Q (Stone, IAEA, INDC(NDS)-0833, 2021).", "Spin–orbit coupling is left out, which can move the gradients at and beside W. In our tests it moved some heavy elements' by next to nothing, and Bi's in Bi₂Se₃ by over half.", "We haven't compared a gradient at W with measurement, so the known error doesn't cover it.", "The remaining notes are on the crystal's structure and ground state.", "A real form can lie above another if it is made at high pressure or temperature. DFT can also misrank two forms, as r²SCAN puts rutile above anatase, and hcp Co above bcc."], "caution": "Some of these results are doubtful; see the notes after them.", "values": {"sites": {"W": {"Vzz_1e21_V_per_m2": -1.47, "asymmetry": 0.08}, "Al": {"Vzz_1e21_V_per_m2": -2.32, "asymmetry": 0.07, "Vzz_axis": "at 17° to its shortest bond (to W)", "isotope": "27Al", "quadrupole_coupling_size_MHz": 8.22, "highest_NQR_line_MHz": 2.46}}}, "structure": {"cell": {"a": 4.834, "c": 6.757}, "sites": [["W", "3c", 0.5, 0, 0], ["Al", "6i", 0.1685, 0.337, 0]], "relaxed_in": "r²SCAN", "starting_structure": "a calculated one from the Materials Project"}, "ground_state": {"method": "r²SCAN", "program": "dft", "energy_above_hull_meV_per_atom": 162, "magnetic_order": "none"}, "notes_on_the_results": {"notes": ["By Löwdin's projections, Al's p orbital along the axis of Vzz holds 0.83 electrons, and the two across it 0.71 each on average. These counts move charge from anions to cations, so they compare only between sites with like neighbours, and to about 0.03 electron. So small an imbalance says little about the gradient.", "At W, a coarser mesh of k-points may change the gradient by up to a quarter, or by 0.04 × 10²¹ V/m² where it is small.", "The remaining notes are on the crystal's structure and ground state.", "Another structure of this formula, one from Alexandria in space group Cmcm, lies 109 meV per atom below the crystal."]}, "run_times": {"this_property": ["r²SCAN single point with electric field gradients (9 atoms, 3,468 k-points): 8 s on 16 vCPUs (AMD EPYC).", "r²SCAN single point with electric field gradients (9 atoms, 1,690 k-points): 17 s on 4 vCPUs (Intel Xeon).", "r²SCAN single point (9 atoms, 800 k-points): 9 s on 4 vCPUs (AMD EPYC).", "Together these used 3.9 vCPU-minutes."]}}